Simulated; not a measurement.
{"material": "amorphous SiO₂/largely crystalline HfO₂ with an oxide layer of 50% Al and 50% Ca, at 3.6×10¹⁴ cations/cm²", "family": "thinner and thicker dipole layers between amorphous silica and largely crystalline hafnia", "design": {"dopant": "Al", "codopant": "Ca", "share": 50, "cations": 4}, "added_cations_1e14_per_cm2": {"Al": 1.81, "Ca": 1.81}, "method": "Learned potentials made this structure. NEP89 quenched the two films, and PET-MAD relaxed them, and then, with every mass set to 25 u, melted the middle of the stack at 5000 K, held it at 3200 K for 4.5 ps, cooled it to 1400 K in 9 ps and then to 100 K, and relaxed it. r²SCAN at 500 eV (PAW, Γ point, dipole correction) then relaxed it for up to 12 steps, towards 0.12 eV/Å. Atoms tagged 0 stayed where the potentials put them, and those tagged 2 moved as one body. The undoped stacks' and crystalline oxides' values were calculated beforehand in the DFT code, with the same PAW files. A threshold shift is the vacuum step of a blank, which is the same stack with a layer of HfO₂, less this stack's. The blank's layer has as many cations as this one. What HSE06 adds to the blank is taken from a blank with eight. No cell was tested for whether bonds still join the silica to the hafnia.", "check_against_measurements": "At this dose the method failed its check. With La, Al and Y, mean shifts from the blank were 0.165 V off, where predicting no shift gives 0.166, though the three came out in the measured order. From the stack with no layer, which wasn't the check's zero, they were 0.05 V off. The measured values were interpolated or scaled from other doses, and the other elements and quantities are unchecked at this one. Measured with Al alone, in other stacks: +40 mV for each 10¹⁴/cm² (Suarez-Segovia et al., IEEE Electron Device Letters), and +0.12 V for 0.56 nm of its oxide (Zheng et al., IEEE Transactions on Electron Devices, 2022). No measured shift was compared for Ca.", "limits": "There is no silicon channel, gate metal or fixed charge, and the layer was put at the interface by hand. The potentials have no explicit long-range electrostatics. PET-MAD's energies favour large dipoles more than r²SCAN's do, so it probably exaggerates differences between layers. The slab's free faces can set its gap. The melt's height is fixed by an assumed volume for each oxide, which the added thickness mostly repeats.", "note": "This is one small glass. Its step scatters from glass to glass by 0.6 to 1.2 V, depending on the layer, so only the mean of many is a prediction. A state's shares are as the DFT code divides it among the atoms, and another division would give other shares.", "zero_of_the_shifts": "The blank only adds HfO₂ to HfO₂, which should shift nothing, yet its vacuum step lies 0.21 ± 0.05 V from that of the stack with no layer, for an unknown cause. So the zero of these shifts is unsure by about that much, and those from the blank were mostly more negative than the measured ones.", "threshold_shift_of_all_cells_V": {"mean": -0.305, "standard_error": 0.076, "cells": 128, "mean_from_the_stack_with_no_layer": -0.091}, "r2SCAN": {"vacuum_step_hafnia_less_silica_eV": -1.271, "slab_gap_eV": 4.269, "highest_filled_state_shares": {"O": 0.94, "Si": 0.0, "Hf": 0.06, "Al": 0.0, "Ca": 0.01}, "lowest_empty_state_shares": {"O": 0.46, "Si": 0.0, "Hf": 0.53, "Al": 0.0, "Ca": 0.01}, "threshold_shift_V": -0.547, "largest_force_left_eV_per_angstrom": 0.027, "dopants": {"Al": {"effective_coordination_number": 4.38, "oxygen_bond_angstrom": 1.804, "share_of_its_oxygens_on_Si": 0.22, "share_of_its_oxygens_on_Hf": 0.78}, "Ca": {"effective_coordination_number": 4.53, "oxygen_bond_angstrom": 2.315, "share_of_its_oxygens_on_Si": 0.33, "share_of_its_oxygens_on_Hf": 0.67}}, "Si_O_Si_bridges": 44, "oxygens_on_one_Si": 8, "O_O_bonds": 0}, "structure_from_the_learned_potentials": {"cell_angstrom": [10.5, 10.5, 28.0], "elements": "O O O Si O O Si Si O O O O O O Si O O Si Si O O O Si O O Si Si Si Si O O O Si Si O O O O O O O O O Si O Si O O O O O O Si Si Si O Si O Si O Si O O Si O Si Si O O O O O O O Hf Hf O O O Hf O O O Hf O Hf Hf O O O O Hf O Hf O O Hf O Hf O Hf O O Hf O Hf O O O O O O Hf O O O O Hf Hf Hf O O O O O Hf O Hf O O O Hf Hf Hf O O Hf O Hf O O O O O O Al O Ca O Al O Ca O", "tags": "010101000100110001111001111100000010100001110011001100111000000011110011212111122111122221111111211112222122122221112211222111121211211221221121111111111", "positions_angstrom": [[1.491, 1.993, 9.0], [2.322, 4.08, 10.606], [9.067, 2.102, 5.494], [2.353, 7.727, 11.864], [9.126, 8.83, 7.652], [3.415, 4.343, 13.25], [10.117, 4.784, 8.376], [3.852, 3.66, 6.663], [1.049, 8.034, 7.719], [2.106, 6.172, 12.099], [8.272, 7.332, 5.652], [5.706, 0.946, 8.221], [7.7, 2.213, 9.857], [0.416, 10.092, 9.249], [5.2, 6.271, 7.278], [8.322, 10.027, 5.457], [3.523, 3.583, 8.223], [0.891, 0.898, 10.052], [2.253, 4.588, 12.153], [0.807, 4.036, 12.694], [5.54, 8.087, 10.152], [2.605, 4.09, 5.751], [10.39, 8.672, 8.654], [2.048, 0.597, 11.184], [9.755, 6.113, 11.937], [9.058, 2.867, 10.496], [5.912, 9.472, 10.85], [9.828, 4.678, 12.636], [1.323, 4.971, 6.125], [8.034, 4.657, 5.848], [4.728, 7.453, 6.272], [4.507, 6.543, 8.725], [7.152, 0.854, 8.972], [3.943, 8.838, 6.568], [2.825, 7.912, 10.342], [4.949, 4.838, 6.573], [9.797, 4.249, 9.892], [9.481, 3.463, 7.672], [6.614, 1.457, 5.775], [8.233, 0.871, 7.753], [0.058, 4.29, 5.386], [7.146, 10.146, 10.015], [4.348, 1.145, 12.705], [4.1, 7.947, 9.377], [1.112, 4.947, 7.754], [1.286, 8.006, 6.106], [10.105, 1.645, 10.719], [3.903, 2.172, 10.289], [4.82, 10.1, 6.141], [6.773, 6.34, 7.539], [8.804, 3.491, 12.038], [9.897, 7.829, 9.975], [9.26, 3.594, 6.055], [5.319, 1.043, 6.631], [2.763, 2.982, 9.49], [0.872, 8.355, 12.057], [3.67, 0.92, 11.27], [9.29, 6.03, 7.736], [9.034, 8.709, 6.027], [0.013, 8.662, 5.378], [8.076, 6.075, 6.655], [2.578, 8.879, 5.717], [1.52, 6.485, 5.628], [8.101, 0.973, 6.13], [6.246, 9.465, 12.407], [9.559, 4.491, 15.752], [9.947, 7.706, 11.612], [9.312, 4.81, 14.177], [3.565, 8.89, 8.147], [4.25, 2.17, 6.235], [4.504, 10.234, 10.565], [8.866, 8.446, 12.561], [6.814, 5.365, 21.916], [4.469, 0.778, 17.293], [4.102, 5.602, 22.016], [8.527, 8.939, 18.012], [6.881, 10.126, 18.262], [2.358, 0.835, 18.689], [4.714, 8.49, 17.002], [4.218, 1.699, 22.055], [8.126, 0.25, 22.058], [3.293, 4.089, 16.428], [7.113, 1.94, 16.647], [0.993, 7.386, 16.583], [4.898, 3.416, 18.395], [6.883, 7.292, 21.229], [1.319, 3.558, 20.446], [5.18, 7.315, 22.448], [10.399, 3.482, 22.035], [0.019, 5.486, 16.619], [10.066, 7.478, 18.273], [4.23, 5.058, 14.934], [9.802, 2.936, 15.943], [3.7, 8.293, 14.836], [8.147, 1.364, 19.801], [7.225, 8.836, 15.946], [9.476, 9.072, 21.851], [2.27, 6.555, 18.848], [3.646, 5.208, 18.249], [5.269, 6.898, 14.905], [3.045, 2.262, 17.407], [7.942, 8.05, 22.622], [8.229, 6.175, 20.085], [9.092, 5.102, 21.609], [5.609, 1.949, 20.622], [6.187, 0.135, 16.412], [2.632, 2.108, 20.973], [4.812, 5.389, 20.201], [1.801, 8.932, 15.09], [2.247, 5.014, 21.453], [2.896, 10.491, 22.215], [8.401, 9.006, 20.14], [6.304, 3.87, 20.467], [9.764, 0.28, 14.442], [3.164, 9.297, 19.955], [5.311, 5.738, 17.178], [10.175, 6.762, 22.095], [4.091, 8.929, 21.685], [8.541, 9.237, 14.339], [0.647, 10.39, 15.88], [4.549, 3.649, 22.53], [5.41, 0.01, 22.175], [7.937, 3.289, 21.514], [1.853, 1.407, 16.096], [1.647, 9.082, 17.5], [8.905, 5.803, 18.261], [2.244, 3.71, 18.676], [9.303, 1.794, 21.392], [7.534, 4.061, 18.814], [0.124, 0.344, 22.003], [7.474, 7.153, 17.737], [6.371, 3.784, 17.036], [6.746, 0.109, 20.549], [3.436, 9.634, 18.064], [4.741, 10.024, 14.921], [2.795, 7.342, 21.911], [1.605, 0.212, 20.482], [9.874, 8.316, 15.638], [1.211, 6.82, 20.704], [5.716, 8.763, 20.282], [0.224, 1.865, 19.866], [10.409, 5.084, 19.907], [0.753, 8.788, 20.818], [9.713, 10.428, 17.351], [8.136, 4.872, 16.502], [6.049, 7.328, 16.564], [3.457, 8.264, 12.89], [8.42, 2.188, 14.284], [7.056, 0.444, 14.37], [5.519, 0.125, 13.478], [2.74, 6.614, 15.778], [9.137, 1.99, 17.977], [5.79, 3.894, 15.117]]}, "structure_after_r2SCAN": {"cell_angstrom": [10.5, 10.5, 28.0], "elements": "O O O Si O O Si Si O O O O O O Si O O Si Si O O O Si O O Si Si Si Si O O O Si Si O O O O O O O O O Si O Si O O O O O O Si Si Si O Si O Si O Si O O Si O Si Si O O O O O O O Hf Hf O O O Hf O O O Hf O Hf Hf O O O O Hf O Hf O O Hf O Hf O Hf O O Hf O Hf O O O O O O Hf O O O O Hf Hf Hf O O O O O Hf O Hf O O O Hf Hf Hf O O Hf O Hf O O O O O O Al O Ca O Al O Ca O", "tags": "010101000100110001111001111100000010100001110011001100111000000011110011212111122111122221111111211112222122122221112211222111121211211221221121111111111", "positions_angstrom": [[1.491, 1.993, 9.0], [2.182, 4.148, 10.528], [9.067, 2.102, 5.494], [2.2, 7.76, 11.806], [9.126, 8.83, 7.652], [3.219, 4.29, 13.16], [10.117, 4.784, 8.376], [3.852, 3.66, 6.663], [1.049, 8.034, 7.719], [1.97, 6.207, 12.091], [8.272, 7.332, 5.652], [5.706, 0.946, 8.221], [7.652, 2.229, 9.819], [0.386, 10.1, 9.234], [5.2, 6.271, 7.278], [8.322, 10.027, 5.457], [3.523, 3.583, 8.223], [0.842, 0.914, 10.031], [2.074, 4.616, 12.086], [0.631, 4.071, 12.633], [5.451, 8.118, 10.193], [2.605, 4.09, 5.751], [10.39, 8.672, 8.654], [1.976, 0.594, 11.164], [9.588, 6.134, 11.918], [9.004, 2.884, 10.463], [5.851, 9.508, 10.863], [9.646, 4.693, 12.602], [1.323, 4.971, 6.125], [8.034, 4.657, 5.848], [4.728, 7.453, 6.272], [4.507, 6.543, 8.725], [7.152, 0.854, 8.972], [3.943, 8.838, 6.568], [2.734, 7.889, 10.294], [4.949, 4.838, 6.573], [9.767, 4.262, 9.884], [9.481, 3.463, 7.672], [6.614, 1.457, 5.775], [8.233, 0.871, 7.753], [0.058, 4.29, 5.386], [7.109, 10.16, 10.041], [4.172, 1.181, 12.728], [4.045, 7.931, 9.378], [1.112, 4.947, 7.754], [1.286, 8.006, 6.106], [10.048, 1.661, 10.676], [3.824, 2.248, 10.342], [4.82, 10.1, 6.141], [6.773, 6.34, 7.539], [8.661, 3.496, 11.976], [9.841, 7.809, 9.929], [9.26, 3.594, 6.055], [5.319, 1.043, 6.631], [2.713, 3.024, 9.481], [0.719, 8.376, 12.001], [3.576, 0.963, 11.268], [9.29, 6.03, 7.736], [9.034, 8.709, 6.027], [0.013, 8.662, 5.378], [8.076, 6.075, 6.655], [2.578, 8.879, 5.717], [1.52, 6.485, 5.628], [8.101, 0.973, 6.13], [6.142, 9.478, 12.442], [9.229, 4.448, 15.703], [9.795, 7.718, 11.57], [9.074, 4.796, 14.122], [3.565, 8.89, 8.147], [4.25, 2.17, 6.235], [4.473, 10.314, 10.574], [8.67, 8.47, 12.441], [6.334, 5.335, 21.806], [4.036, 0.757, 17.211], [3.622, 5.572, 21.906], [8.082, 8.897, 17.903], [6.429, 10.08, 18.197], [1.891, 0.817, 18.581], [4.259, 8.45, 16.932], [3.738, 1.669, 21.945], [7.646, 0.22, 21.948], [2.915, 4.038, 16.32], [6.697, 1.934, 16.624], [0.58, 7.356, 16.487], [4.478, 3.403, 18.316], [6.403, 7.262, 21.12], [0.84, 3.528, 20.337], [4.7, 7.285, 22.339], [9.92, 3.452, 21.925], [-0.34, 5.444, 16.583], [9.614, 7.462, 18.17], [3.905, 5.042, 14.879], [9.444, 2.885, 15.874], [3.324, 8.281, 14.797], [7.671, 1.337, 19.695], [6.832, 8.823, 15.889], [8.996, 9.043, 21.741], [1.8, 6.537, 18.726], [3.189, 5.19, 18.14], [4.904, 6.895, 14.828], [2.619, 2.238, 17.308], [7.462, 8.02, 22.512], [7.749, 6.145, 19.975], [8.612, 5.072, 21.5], [5.129, 1.919, 20.512], [5.788, 0.138, 16.377], [2.152, 2.079, 20.864], [4.332, 5.359, 20.091], [1.441, 8.927, 14.992], [1.768, 4.985, 21.343], [2.417, 10.461, 22.105], [7.921, 8.976, 20.031], [5.824, 3.841, 20.358], [9.364, 0.249, 14.312], [2.684, 9.274, 19.842], [4.875, 5.71, 17.067], [9.695, 6.732, 21.986], [3.611, 8.899, 21.575], [8.14, 9.219, 14.208], [0.234, 10.358, 15.759], [4.069, 3.62, 22.42], [4.93, -0.02, 22.066], [7.457, 3.259, 21.404], [1.45, 1.36, 15.987], [1.172, 9.072, 17.393], [8.484, 5.765, 18.178], [1.814, 3.694, 18.578], [8.823, 1.764, 21.282], [7.1, 4.053, 18.731], [-0.356, 0.314, 21.893], [7.038, 7.102, 17.636], [5.97, 3.772, 16.978], [6.266, 0.079, 20.44], [2.967, 9.626, 17.961], [4.397, 9.983, 14.872], [2.315, 7.312, 21.801], [1.125, 0.183, 20.372], [9.485, 8.27, 15.478], [0.732, 6.79, 20.594], [5.237, 8.733, 20.172], [-0.251, 1.84, 19.754], [9.938, 5.054, 19.791], [0.274, 8.759, 20.708], [9.245, 10.386, 17.201], [7.784, 4.8, 16.413], [5.628, 7.315, 16.493], [3.268, 8.37, 12.826], [8.055, 2.198, 14.22], [6.712, 0.462, 14.396], [5.24, 0.074, 13.478], [2.34, 6.584, 15.699], [8.706, 1.942, 17.893], [5.46, 3.895, 15.041]]}, "run_times": ["melt and quench of 2 cells with the learned potential PET-MAD, 64 runs (153 atoms): 3,004 to 7,152 s each on 4 vCPUs (AMD EPYC).", "r²SCAN relaxation, 128 runs (153 atoms): 80 to 699 s each on 16 vCPUs (AMD EPYC, Intel Xeon).", "HSE06 single point, 4 runs (153 atoms): 375 to 753 s each on 16 vCPUs (AMD EPYC, Intel Xeon)."]}